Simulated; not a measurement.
{"material": "amorphous Si₆₉Al₃₁ oxynitride with 28% N", "family": "silicate glasses and oxynitrides", "design": {"base": "Si", "second": "Al", "second_percent": 31, "third": null, "third_percent": 0, "fourth": null, "fourth_percent": 0, "nitrogen": 28}, "nominal_atomic_percent": {"Al": 11.84, "N": 17.31, "O": 44.5, "Si": 26.35}, "method": "One cell of this glass, which learned potentials quenched from the melt and DFT then relaxed. One cell's values scatter about the glass's. Springs kept the hot anions from pairing. So fast a quench leaves more disorder than a real glass has, and the composition may really crystallise or unmix. VASP then calculated the cells in r²SCAN+rVV10 at one k-point, without spin. A cell counts as relaxed if no force is over 0.15 eV/Å. A learned potential proposes how the ions follow a strain or a field, and directions in which it slides are pinned. That can leave one cell's modulus a fifth too high. The moduli are Voigt's averages, an upper bound. Neighbours are counted within 1.32 times the cation's usual distance to its three nearest anions, and their means are over the cations. The mean bond length averages each kind of bond's median. The formation energy is from the elements' crystals and molecules, whose runs had their own cutoff and k-meshes, with no correction. The electrons' responses are plain r²SCAN's. The spectrum is of independent electrons on a finer mesh, with the empty bands raised by HSE06's shift. Tauc's line is fitted where α is 30,000 to 200,000 per cm, and no gap is given where it ends well below the cells' lowest transitions. The index is at 633 nm, from ε∞ in a finite field, with that spectrum's dispersion.", "check_against_measurements": {"summary": "Against measurements on dense films and bulk glasses of oxides and oxynitrides, this method's mean error, and its root-mean-square error in a change, were: density 1% low and 5% (45 cases); Young's modulus 18% low and 21% (29 cases); index 1% high and 3% (34 cases); dielectric constant κ 3% low and 37% (76 cases); Tauc gap 13% low and 23% (31 cases, and 1 with no value). Over amorphous materials of all sorts, they were 1% high and 2% for 50 bond lengths, and 1% high and 13% for 53 coordination numbers. No formation energy or thermal conductivity was compared.", "properties": {"density": {"bar": "met", "least_change_taken_as_resolved": "12%"}, "Young's modulus": {"bar": "missed, with an error in a change of 21% (23% among films), against a bar of 11% and 64% for predicting no change", "least_change_taken_as_resolved": "26%"}, "refractive index": {"bar": "missed, with an error in a change of 4.1% among films, against a bar of 3.5% and 19% for predicting no change", "least_change_taken_as_resolved": "7%"}, "dielectric constant κ": {"bar": "missed, with an error in a change of 37% (45% among films), against a bar of 15% and 90% for predicting no change", "least_change_taken_as_resolved": "57%"}, "Tauc gap": {"bar": "missed, with an error in a change of 23%, against a bar of 9% and 39% for predicting no change", "least_change_taken_as_resolved": "26%"}, "mean bond length": {"bar": "missed, with an error in a change of 2.7% among films, against a bar of 2% and 22% for predicting no change", "least_change_taken_as_resolved": "4%"}, "mean coordination number": {"bar": "missed, with an error in a change of 13% (15% among films), against a bar of 10% and 69% for predicting no change", "least_change_taken_as_resolved": "17%"}}}, "atoms_in_the_cell": {"Al": 12, "N": 16, "O": 44, "Si": 25}, "density_g_per_cm3": 2.77, "youngs_modulus_gpa": 143.356, "mean_coordination": 4.108, "mean_bond_length_angstrom": 1.722, "formation_energy_ev_per_atom": -2.449, "static_dielectric_constant": 6.674, "refractive_index": 1.692, "tauc_gap_ev": 5.772, "bulk_modulus_gpa": 97.794, "shear_modulus_gpa": 57.083, "electronic_dielectric_constant": 2.814, "hse06_gap_between_levels_at_gamma_ev": 4.857, "failures": [], "structure_from_the_learned_potential": {"cubic_cell_side_angstrom": 10.578, "positions_angstrom": {"Al": [[5.311, 7.459, 2.357], [8.255, 9.856, 9.413], [4.616, 7.598, 5.13], [1.095, 4.877, 6.168], [9.691, 4.631, 0.165], [5.32, 4.703, 4.726], [0.447, 2.565, 7.034], [8.178, 4.552, 5.643], [2.614, 3.329, 4.772], [8.812, 5.852, 8.4], [5.918, 10.428, 3.907], [10.403, 2.581, 4.49]], "N": [[3.904, 2.245, 9.168], [6.982, 6.778, 1.764], [8.995, 1.834, 3.669], [5.114, 6.01, 5.885], [2.665, 4.892, 2.243], [5.333, 5.314, 2.958], [1.359, 2.814, 3.579], [4.065, 8.804, 6.454], [7.644, 5.365, 7.145], [2.153, 3.283, 6.7], [4.207, 0.653, 0.42], [5.201, 0.527, 5.478], [6.32, 7.705, 7.661], [10.378, 5.213, 9.143], [5.992, 8.343, 3.929], [10.063, 3.852, 5.876]], "O": [[10.048, 9.837, 8.802], [6.671, 3.525, 5.25], [8.085, 8.632, 0.018], [4.05, 7.734, 9.065], [0.26, 1.913, 8.599], [2.296, 10.014, 1.983], [0.4, 8.402, 1.334], [1.007, 0.184, 10.53], [8.458, 3.403, 10.332], [6.351, 1.722, 3.733], [2.555, 5.612, 9.367], [10.092, 0.107, 1.951], [7.449, 1.556, 1.456], [10.369, 9.981, 4.318], [6.561, 1.396, 9.611], [7.877, 6.08, 9.85], [0.959, 7.765, 9.036], [1.131, 6.268, 7.119], [2.201, 5.152, 4.815], [8.147, 8.369, 5.574], [5.159, 5.417, 8.567], [2.39, 10.347, 5.008], [9.184, 7.684, 7.794], [7.743, 9.88, 7.777], [4.507, 8.592, 1.307], [0.096, 4.024, 1.448], [4.579, 3.347, 1.038], [0.793, 6.617, 3.204], [4.489, 5.949, 0.509], [0.293, 1.268, 5.84], [5.104, 10.082, 8.638], [9.059, 7.865, 3.201], [4.321, 3.188, 4.472], [0.636, 9.212, 6.647], [7.801, 5.645, 4.224], [9.476, 6.384, 1.134], [3.078, 0.829, 7.155], [7.836, 10.008, 3.537], [3.469, 7.197, 3.699], [4.906, 2.734, 6.798], [4.536, 0.04, 2.951], [8.924, 0.836, 10.067], [2.134, 2.561, 0.898], [7.604, 3.911, 2.396]], "Si": [[4.089, 6.178, 9.51], [0.845, 9.959, 1.362], [3.493, 2.394, 7.515], [7.066, 5.409, 2.781], [4.859, 8.614, 7.953], [0.856, 10.327, 5.474], [3.907, 10.053, 1.631], [4.986, 0.855, 9.497], [10.497, 0.69, 9.502], [8.0, 7.089, 0.492], [6.061, 5.995, 7.293], [1.147, 6.131, 8.746], [4.281, 4.803, 1.674], [9.321, 0.203, 3.365], [5.51, 2.204, 5.291], [3.588, 2.259, 0.288], [10.258, 7.315, 2.277], [2.314, 6.077, 3.441], [0.054, 8.535, 7.97], [7.738, 8.42, 7.118], [7.77, 2.002, 10.526], [3.74, 10.42, 6.013], [7.587, 2.355, 2.869], [1.5, 3.552, 2.047], [7.72, 8.35, 4.016]]}}, "structure_relaxed_by_dft": {"cubic_cell_side_angstrom": 10.541, "positions_angstrom": {"Al": [[5.258, 7.423, 2.368], [7.985, 10.03, 9.384], [4.598, 7.559, 5.112], [1.112, 4.882, 6.15], [9.621, 4.649, 0.17], [5.318, 4.675, 4.701], [0.464, 2.574, 7.025], [8.178, 4.548, 5.616], [2.613, 3.316, 4.743], [8.761, 5.859, 8.373], [5.921, 10.368, 3.908], [10.385, 2.575, 4.474]], "N": [[3.984, 2.229, 9.139], [6.949, 6.805, 1.762], [8.97, 1.827, 3.67], [5.079, 5.97, 5.866], [2.661, 4.861, 2.221], [5.326, 5.3, 2.943], [1.373, 2.773, 3.544], [4.025, 8.751, 6.425], [7.614, 5.312, 7.126], [2.178, 3.289, 6.677], [4.18, 0.62, 0.429], [5.201, 0.511, 5.475], [6.296, 7.664, 7.635], [10.313, 5.2, 9.107], [5.967, 8.297, 3.935], [10.053, 3.857, 5.847]], "O": [[9.949, 9.845, 8.756], [6.685, 3.519, 5.202], [7.955, 8.704, 10.516], [4.017, 7.676, 9.028], [0.307, 1.92, 8.589], [2.276, 9.984, 2.019], [0.403, 8.36, 1.299], [1.048, 0.143, 10.467], [8.342, 3.447, 10.278], [6.332, 1.708, 3.728], [2.521, 5.57, 9.36], [10.054, 0.101, 1.934], [7.403, 1.571, 1.476], [10.336, 9.943, 4.307], [6.654, 1.113, 9.626], [7.8, 6.127, 9.791], [0.925, 7.753, 9.036], [1.166, 6.266, 7.103], [2.202, 5.135, 4.782], [8.139, 8.322, 5.555], [5.121, 5.36, 8.525], [2.386, 10.315, 4.992], [9.136, 7.659, 7.767], [7.692, 9.89, 7.689], [4.456, 8.528, 1.292], [0.074, 4.007, 1.434], [4.598, 3.294, 1.074], [0.786, 6.582, 3.168], [4.492, 5.892, 0.496], [0.304, 1.275, 5.832], [5.079, 10.0, 8.602], [9.04, 7.853, 3.181], [4.319, 3.167, 4.448], [0.645, 9.189, 6.651], [7.791, 5.665, 4.206], [9.407, 6.381, 1.099], [3.091, 0.832, 7.142], [7.799, 9.965, 3.524], [3.471, 7.168, 3.659], [4.938, 2.725, 6.768], [4.545, 0.005, 2.952], [8.957, 0.898, 10.091], [2.131, 2.569, 0.842], [7.6, 3.922, 2.393]], "Si": [[4.058, 6.122, 9.473], [0.847, 9.913, 1.346], [3.52, 2.398, 7.487], [7.055, 5.426, 2.757], [4.825, 8.54, 7.909], [0.853, 10.291, 5.471], [3.88, 9.99, 1.647], [4.966, 0.784, 9.481], [10.483, 0.677, 9.466], [7.917, 7.15, 0.458], [6.04, 5.948, 7.267], [1.122, 6.121, 8.731], [4.283, 4.767, 1.67], [9.286, 0.196, 3.353], [5.516, 2.183, 5.258], [3.601, 2.237, 0.29], [10.212, 7.285, 2.242], [2.308, 6.05, 3.405], [0.017, 8.54, 7.976], [7.706, 8.404, 7.096], [7.777, 2.003, 10.526], [3.732, 10.371, 5.995], [7.568, 2.371, 2.888], [1.489, 3.526, 2.022], [7.691, 8.293, 4.004]]}}, "run_times": ["melt and quench on the learned potential PET-MAD-S 1.6 (with VASP's single points, to correct its pressure), 6 runs (97 to 102 atoms): 4,432 to 5,865 s each on 4 vCPUs (AMD EPYC, Intel Xeon).", "r²SCAN+rVV10 relaxation in VASP, 6 runs (97 to 102 atoms): 293 to 404 s each on 16 vCPUs (AMD EPYC, Intel Xeon).", "r²SCAN response to a field in VASP, 4 runs (97 to 102 atoms): 632 to 1,568 s each on 16 vCPUs (AMD EPYC, Intel Xeon).", "r²SCAN+rVV10 force constants in VASP, 4 runs (97 to 102 atoms): 353 to 590 s each on 16 vCPUs (AMD EPYC, Intel Xeon).", "r²SCAN+rVV10 elastic constants in VASP, 6 runs (97 to 102 atoms): 682 to 966 s each on 16 vCPUs (AMD EPYC).", "HSE06 levels in VASP, 4 runs (97 to 102 atoms): 112 to 145 s each on 16 vCPUs (AMD EPYC).", "r²SCAN optical spectrum in VASP, 4 runs (97 to 102 atoms): 526 to 947 s each on 16 vCPUs (AMD EPYC)."]}